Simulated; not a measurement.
{"formula": "K2FeF5·H2O", "space_group": "C2/c", "property": "altermagnetism and spin splitting", "method": {"name": "r²SCAN+U (U = 2.5 eV on Fe)", "program": "dft", "known_error": "Its classing of a given order agreed with a second analysis for all 137 antiferromagnets in our tests, so it is as sure as the calculated order and structure."}, "notes": ["The remaining notes are on the crystal's structure and ground state.", "In our tests on five chlorides and bromides, the gap in r²SCAN with a U was up to 1.5 eV too narrow. We have tested no fluoride, whose gap may be several eV too narrow.", "r²SCAN+U can choose the wrong magnetic order, or give one to a crystal that really has none."], "values": {"is_altermagnet": false, "largest_spin_moment_within_a_sphere_μB": 4.07}, "structure": {"cell": {"a": 9.714, "b": 7.879, "c": 7.868, "beta": 97.92}, "sites": [["K", "8f", 0.2027, 0.004, 0.0381], ["Fe", "4e", 0, 0.2958, 0.25], ["O", "4e", 0, 0.5581, 0.25], ["H", "8f", 0.0293, 0.3729, 0.6564], ["F", "4e", 0, 0.0512, 0.25], ["F", "8f", 0.0793, 0.2959, 0.4911], ["F", "8f", 0.1843, 0.3063, 0.1871]], "relaxed_in": "r²SCAN+U (U = 2.5 eV on Fe)", "starting_structure": "a calculated one from the Materials Project"}, "ground_state": {"method": "r²SCAN+U", "program": "dft", "energy_above_hull_meV_per_atom": 2, "magnetic_order": "antiferromagnetic"}, "notes_on_the_results": {"notes": ["In the calculated order, spins are opposed in all of the Fe–Fe pairs at 5.08 Å and in all at 5.86 Å. The real crystal's pattern can be another.", "It isn't an altermagnet, since an inversion takes one spin's atoms to the other's, which makes the two spins' bands the same at every k-point. None of the orders that were searched is one."]}}